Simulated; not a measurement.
{"formula": "Fr2LiF3", "space_group": "C2/m", "property": "refractive index and optical absorption", "method": {"name": "r²SCAN by independent particles, moved to HSE06's gap, without excitons, local fields, phonons or spin–orbit coupling", "program": "dft", "known_error": "In our tests on 54 crystals with direct gaps over 1.2 eV, it missed the refractive index measured below the gap by 3% on average, while Abbe numbers were about a quarter too high, and absorption near the edge was often only half the measured."}, "notes": ["The onsets rest on HSE06's gap, which is too narrow in such halides, and leave out excitons, which lower a real edge and so take back part of that error. In our tests on five, that gap lay from 1.5 eV under the measured edge of absorption to 0.3 above it.", "The remaining notes are on the crystal's structure and ground state.", "Rough estimates, from structures that learned potentials relaxed, put some other structures of this formula higher, and DFT didn't calculate them.", "Nearly all the compounds of Fr from which the hull is built are copies of like elements' compounds, so a missing competing phase is likelier than usual.", "The gap of a halide in r²SCAN is typically 25 to 35% too narrow, by our tests.", "With spin–orbit coupling a gap in r²SCAN is usually too narrow, so it needn't be nearer the real one than the gap without."], "caution": "Some of these results are doubtful; see the notes after them.", "structure": {"cell": {"a": 12.228, "b": 6.24, "c": 8.602, "beta": 126.26}, "sites": [["Fr", "4i", 0.0779, 0, 0.3447], ["Fr", "4i", 0.3165, 0, 0.1902], ["Li", "4i", 0.3894, 0, 0.8316], ["F", "4g", 0, 0.2781, 0], ["F", "4i", 0.2167, 0, 0.777], ["F", "4i", 0.3844, 0, 0.6084]], "relaxed_in": "r²SCAN", "starting_structure": "a guess, made by putting other elements into another crystal's structure, with its cell estimated from like compounds, by learned potentials and a fit to DFT's volumes"}, "values": {"refractive_index_at_long_wavelengths": 1.57, "electronic_permittivity": 2.45, "refractive_index_at_589_nm": 1.58, "refractive_index_at_589_nm_by_polarisation": {"nearly perpendicular to the ab plane": 1.57, "along b": 1.58, "at 4° from a": 1.58}, "birefringence_at_long_wavelengths": 0.011, "birefringence_at_589_nm": 0.011, "abbe_number": 74, "onset_of_direct_absorption_at_1_per_μm_eV": 7.22, "onset_above_band_gap_eV": 0.2, "onset_of_direct_absorption_at_10_per_μm_eV": 8.31, "direct_absorption_at_589_nm_per_μm": 0, "efficiency_of_an_ideal_solar_cell_0.5_μm_thick_by_direct_absorption_percent": 0.0}, "ground_state": {"method": "r²SCAN", "program": "dft", "energy_above_hull_meV_per_atom": 12, "magnetic_order": "none"}, "notes_on_the_results": {"notes": ["Every transition is moved up by 1.08 eV, which makes the least direct gap 7.13 eV, as in HSE06. The band gap in HSE06 is 7.02 eV, and without phonons nothing is absorbed between the two.", "The transition across r²SCAN's least direct gap, at Γ, is weak: its Kane energy 2|p|²/m is 0.83 eV, as a mean over polarisations. The first transition at that point whose mean Kane energy is 1 eV or more lies 0.05 eV higher.", "Some polarisation reaches 1 per μm at 7.19 eV, and at 7.41 eV all of them do, a spread of 0.22 eV. The first polarisation lies nearly perpendicular to the ab plane and the last at 6° from a, 90° apart.", "Up to 14 eV, the mean ε₂, smoothed by 0.1 eV, has a peak of 4.1 at 13.6 eV.", "Spin–orbit coupling, which is left out, narrows the least direct gap by 0.29 eV, and may move the onsets by as much."]}, "run_times": {"this_property": ["HSE06 single point with band energies (12 atoms, 3×3×3 k-mesh, bands at 6 k-points): 18 s on 16 vCPUs (Intel Xeon).", "r²SCAN single point with independent-particle optics, 2 runs (12 atoms, 72 k-points): 45 s (1 k-point for the optics, 33 empty bands) and 9.7 min (54 empty bands, k·p interpolation between the k-points) on 4 vCPUs (Intel Xeon).", "Together these used 47 vCPU-minutes."]}}